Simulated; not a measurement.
{"formula": "BaGd2O4", "space_group": "Fd-3m", "property": "surface energy and band edges", "of": {"face": "(1 1 0)", "terminations": ["BaGdO2, with O at 1.50 Å beneath it as cut", "O, with Gd at 0.28 Å beneath it as cut"]}, "method": {"name": "r²SCAN on a slab", "program": "dft"}, "notes": ["The cut breaks 11.1 Gd–O (2.34 Å) and 2.8 Ba–O (2.53 Å) bonds per nm², for the two new faces together.", "The slab's two sides differ, so its energy and stress are their means, and any pair of numbers is in the order of the terminations.", "The slab is bare and stoichiometric. A learned potential (PET-OMat, with Tb for Gd) chose its cut.", "The remaining notes are on the crystal's structure and ground state.", "The gap in r²SCAN is typically 20 to 30% too narrow, by our tests.", "r²SCAN can choose the wrong magnetic order, or give one to a crystal that really has none."], "caution": "Some of these results are doubtful; see the notes after them.", "values": {"mean_surface_energy_J_per_m2": null, "ionisation_energy_eV": null, "electron_affinity_eV": null}, "structure": {"origin_choice": 2, "cell": {"a": 10.088}, "sites": [["Ba", "8a", 0.125, 0.125, 0.125], ["Gd", "16d", 0.5, 0.5, 0.5], ["O", "32e", 0.2698, 0.2698, 0.2698]], "relaxed_in": "r²SCAN", "starting_structure": "a calculated one from the Open Quantum Materials Database", "slab": {"atoms": 70, "thickness_A": 17.8, "surface_cell": {"a": 7.13, "b": 10.09, "gamma": 90.0}}}, "ground_state": {"method": "r²SCAN", "program": "dft", "energy_above_hull_meV_per_atom": 28, "magnetic_order": "antiferromagnetic"}, "notes_on_the_results": {"notes": ["As cut, the slab has an electric field inside, from a polar cut or from charge that passes between its sides, and it wasn't relaxed. Another termination of this face needn't have one. Such a field tilts a slab's levels, and makes its energy depend on its thickness. So its figures are unreliable, and none is given as a value.", "The remaining notes are on the crystal's structure and ground state.", "The crystal lies 28 meV per atom above another structure of this formula, one from the Materials Project in space group Pnma."], "on_the_method": {"known_error": "None applies, since it gives no value."}}, "run_times": {"this_property": ["The learned potential PET-OMat, first guess at the structure, which DFT may not use (14 atoms): 9 s on 4 vCPUs (AMD EPYC).", "The learned potential PET-OMat, screening and relaxations of candidate slabs, 4 runs (at most 96 atoms): from 45 s (1 face) to 3.5 min (7 faces) on 16 vCPUs, summing to 9.3 min.", "r²SCAN single point, 23 runs (spin-polarised): from 18 s (28 atoms, 28 k-points) to 18 min (70 atoms, 48 k-points, cell with vacuum) on 16 vCPUs, summing to 66 min.", "r²SCAN single point, 3 runs (14 atoms, spin-polarised): from 25 s (42 k-points) to 39 s (72 k-points) on 4 vCPUs (AMD EPYC), summing to 92 s.", "r²SCAN single point, 2 runs (84 atoms, spin-polarised, cell with vacuum): 11 min (40 k-points) and 13 min (64 k-points) on 32 vCPUs (AMD EPYC).", "r²SCAN relaxation in a fixed cell, 6 runs (spin-polarised, cell with vacuum): from 1.8 min (56 atoms, 6 k-points, 8 steps) to 7.2 min (84 atoms, 6 k-points, 11 steps) on 16 vCPUs (AMD EPYC), summing to 25 min.", "r²SCAN single point with band energies, 3 runs (spin-polarised, cell with vacuum): from 3.9 min (84 atoms, 12 k-points, bands at 14 k-points) to 11 min (112 atoms, 6 k-points, bands at 17 k-points) on 16 vCPUs (AMD EPYC), summing to 25 min.", "r²SCAN single point with band energies (14 atoms, 3×3×3 k-mesh, bands at 1 k-point, spin-polarised): 14 s on 4 vCPUs (AMD EPYC).", "HSE06 single point with band energies (14 atoms, 3×3×3 k-mesh, bands at 2 k-points, spin-polarised): 29 s on 16 vCPUs (AMD EPYC).", "HSE06 single point, 3 runs (spin-polarised, cell with vacuum): from 4.5 min (84 atoms, 2 k-points) to 6.7 min (56 atoms, 6 k-points) on 16 vCPUs (AMD EPYC), summing to 17 min.", "Together these used 51 vCPU-hours.", "These runs were for 7 cuts of its faces together."]}}